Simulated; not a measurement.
{"formula": "ScRu2In", "space_group": "Fm-3m", "property": "Mössbauer parameters", "of": {"nucleus": "99Ru"}, "method": {"name": "r²SCAN", "program": "dft", "known_error": "In our tests its isomer shifts missed 11 measured ones by 0.06 mm/s on average, of a range of 1.9."}, "notes": ["The parameters are for atoms at rest. Velocities are for the γ ray of 89.4 keV.", "The hyperfine field rests on the calculated magnetic order, leaves out its orbital and dipolar parts, which can be as large, and isn't given as a value. In our tests on two oxides, with parallel spins, it was 0.9 and 2.9 times the measured one.", "The isomer shift is against Ru metal, from the density at the nucleus by a straight line that is fitted to the measured shifts of 11 sites. Four of those are complex ions, which we calculated in salts of our own choice."], "caution": "The crystal's structure or ground state is in some doubt; see the notes after the results.", "values": {"sites": {"Ru": {"isomer_shift_mm_per_s": -0.51, "quadrupole_coupling_mm_per_s": 0, "contact_hyperfine_field_T": null}}}, "structure": {"cell": {"a": 6.403}, "sites": [["Sc", "4a", 0, 0, 0], ["Ru", "8c", 0.25, 0.25, 0.25], ["In", "4b", 0.5, 0.5, 0.5]], "relaxed_in": "r²SCAN", "starting_structure": "a calculated one from the Alexandria database"}, "ground_state": {"method": "r²SCAN", "program": "dft", "energy_above_hull_meV_per_atom": 78, "magnetic_order": "ferromagnetic", "kind_of_order_is_decided_in_this_method": false}, "notes_on_the_results": {"notes": ["At Ru the calculation gives a contact hyperfine field of −1.5 T, counted as positive along the crystal's net spin moment.", "By Löwdin's projections, Ru's d orbitals hold 7.58 electrons. These counts move charge from anions to cations, so they compare only between sites with like neighbours, and to about 0.03 electron.", "The remaining notes are on the crystal's structure and ground state.", "The magnetic order is undecided, since the lowest states are too close to rank with confidence. DFT often gives a metal weak moments that the real one lacks, so this one's may not be real."]}, "run_times": {"this_property": ["r²SCAN single point with electric field gradients (4 atoms, 25×25×25 k-mesh, spin-polarised): 45 s on 16 vCPUs (Intel Xeon).", "r²SCAN single point with electric field gradients (4 atoms, 18×18×18 k-mesh, spin-polarised): 90 s on 4 vCPUs (Intel Xeon).", "r²SCAN single point (4 atoms, 15×15×15 k-mesh, spin-polarised): 54 s on 4 vCPUs (Intel Xeon).", "Together these used 22 vCPU-minutes."]}}